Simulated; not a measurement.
{"material": "amorphous SiO₂/largely crystalline HfO₂ with an oxide layer of Ti", "family": "dipole layers between amorphous silica and largely crystalline hafnia", "design": {"dopant": "Ti", "codopant": null, "share": 50}, "added_cations_1e14_per_cm2": {"Ti": 7.26}, "method": "Learned potentials made this structure. NEP89 quenched the two films, and PET-MAD relaxed them, and then, with every mass set to 25 u, melted the middle of the stack at 5000 K, held it at 3200 K for 4.5 ps, cooled it to 1400 K in 9 ps and then to 100 K, and relaxed it. r²SCAN at 500 eV (PAW, Γ point, dipole correction) then relaxed it for up to 12 steps, towards 0.12 eV/Å. Atoms tagged 0 stayed where the potentials put them, and those tagged 2 moved as one body. The undoped stacks' and crystalline oxides' values were calculated beforehand in the DFT code, with the same PAW files. A threshold shift is the vacuum step of a blank, which is the same stack with a layer of HfO₂, less this stack's.", "check_against_measurements": "This method missed its check: for six elements, differences between mean shifts were 0.32 V off, where 0.25 was allowed and predicting no change gives 0.44. That supports a large change's direction, and not its size. The other quantities are unchecked. Measured with Ti alone, in other stacks: about +0.25 V for 1 nm of its oxide (Maeng et al., Applied Physics Letters 96, 082905, 2010).", "limits": "There is no silicon channel, gate metal or fixed charge, and the layer was put at the interface by hand. The potentials have no explicit long-range electrostatics. PET-MAD's energies favour large dipoles more than r²SCAN's do, so it probably exaggerates differences between layers. The slab's free faces can set its gap. The melt's height is fixed by an assumed volume for each oxide, which the added thickness mostly repeats.", "note": "This is one small glass. Its step scatters from glass to glass by 0.6 to 1.2 V, depending on the layer, so only the mean of many is a prediction. A state's shares are as the DFT code divides it among the atoms, and another division would give other shares.", "zero_of_the_shifts": "The blank only adds HfO₂ to HfO₂, which should shift nothing, yet its vacuum step lies 0.26 ± 0.05 V from that of the stack with no layer, for an unknown cause. So the zero of these shifts is unsure by about that much, and those from the blank were mostly more negative than the measured ones. This layer's mean shift is negative from the blank and positive from the stack with no layer, so the calculation doesn't show which way it moves a threshold.", "threshold_shift_of_all_cells_V": {"mean": -0.029, "standard_error": 0.062, "cells": 127, "mean_from_the_stack_with_no_layer": 0.234}, "r2SCAN": {"vacuum_step_hafnia_less_silica_eV": -1.116, "slab_gap_eV": 2.877, "highest_filled_state_shares": {"O": 0.94, "Si": 0.0, "Hf": 0.05, "Ti": 0.01}, "lowest_empty_state_shares": {"O": 0.23, "Si": 0.02, "Hf": 0.0, "Ti": 0.74}, "threshold_shift_V": -0.409, "largest_force_left_eV_per_angstrom": 0.116, "dopants": {"Ti": {"effective_coordination_number": 4.24, "oxygen_bond_angstrom": 1.857, "share_of_its_oxygens_on_Si": 0.39, "share_of_its_oxygens_on_Hf": 0.52}}, "Si_O_Si_bridges": 41, "oxygens_on_one_Si": 14, "O_O_bonds": 0}, "structure_from_the_learned_potentials": {"cell_angstrom": [10.5, 10.5, 29.0], "elements": "O Si Si O O O Si O O O O Si O Si Si O Si Si O O O Si Si O O O O O O O O O Si O O O Si Si O O O Si O O O O Si O Si O Si O O O O Si O O Si Si O O Si Si O O Si O Si O O O Hf O O Hf O O Hf O O O Hf Hf Hf O O Hf O O Hf O O Hf O O O Hf O O O O O O Hf Hf O O O O O O O O O O O Hf Hf O O O O O O Hf Hf O O Hf O O Hf Hf Hf O O O O Hf O Hf Hf Hf O Ti Ti O O O O O O O Ti O O O Ti O Ti O Ti O Ti O Ti O", "tags": "110111100111101011111011101101111001010000000011000001100111110010010000122122112221122122111222111111122111211212221221112122122211222221111221111111111111111111111111", "positions_angstrom": [[4.445, 1.844, 9.694], [1.696, 8.128, 9.527], [0.545, 3.571, 8.882], [10.362, 2.691, 12.404], [10.404, 4.518, 9.997], [5.588, 4.737, 12.186], [4.014, 4.333, 12.416], [4.433, 6.752, 5.295], [5.133, 9.379, 5.791], [8.579, 9.319, 10.352], [4.874, 5.521, 9.501], [8.12, 7.923, 10.948], [0.432, 0.035, 12.172], [8.955, 9.348, 6.931], [6.842, 3.864, 11.652], [5.259, 4.156, 5.351], [2.007, 10.274, 11.947], [9.864, 1.208, 11.982], [2.524, 9.962, 13.472], [6.645, 2.413, 12.333], [6.569, 7.902, 11.262], [8.358, 6.497, 8.185], [4.123, 2.509, 14.909], [1.343, 7.647, 13.447], [1.676, 2.533, 9.463], [4.256, 7.725, 7.732], [8.519, 6.68, 9.825], [9.031, 7.294, 12.118], [6.817, 6.023, 8.109], [3.888, 3.093, 13.433], [9.204, 8.65, 14.472], [8.34, 4.455, 11.982], [5.534, 0.64, 9.486], [9.848, 2.943, 7.908], [9.446, 10.3, 8.145], [5.327, 1.362, 14.806], [4.066, 5.213, 5.729], [3.023, 2.312, 10.394], [5.896, 3.523, 7.761], [5.955, 1.586, 5.836], [10.474, 4.151, 5.618], [6.244, 3.152, 6.215], [1.408, 8.662, 7.968], [2.59, 8.597, 5.728], [10.284, 9.016, 6.006], [8.441, 7.936, 7.505], [5.477, 9.014, 11.774], [8.603, 0.777, 12.868], [6.064, 0.06, 6.449], [7.864, 3.404, 6.029], [1.165, 8.214, 6.435], [2.559, 4.74, 5.281], [1.379, 4.453, 7.784], [7.162, 0.888, 9.576], [3.31, 3.751, 11.065], [1.242, 4.994, 6.233], [0.971, 6.608, 6.264], [2.677, 6.833, 9.452], [9.609, 4.013, 12.952], [8.657, 0.233, 9.542], [9.555, 1.276, 10.375], [6.896, 3.984, 10.027], [9.262, 3.897, 6.693], [3.867, 6.323, 8.522], [2.698, 1.149, 11.458], [5.434, 0.229, 7.949], [4.122, 8.143, 6.134], [0.446, 7.335, 10.213], [6.134, 4.733, 8.822], [9.126, 5.378, 7.335], [7.634, 10.082, 6.292], [3.843, 5.244, 7.328], [1.902, 0.054, 19.532], [5.498, 7.779, 21.902], [5.496, 0.002, 21.709], [2.035, 10.408, 15.405], [8.997, 7.778, 21.901], [7.249, 5.292, 23.663], [9.105, 4.799, 16.191], [9.026, 1.049, 17.961], [9.0, 0.002, 21.709], [0.247, 2.852, 23.713], [8.997, 3.999, 23.29], [9.23, 5.221, 19.607], [7.356, 2.27, 18.111], [3.746, 5.293, 23.664], [8.995, 2.528, 21.901], [3.526, 7.862, 17.271], [3.746, 8.101, 23.716], [7.247, 2.851, 23.719], [9.002, 10.273, 19.544], [0.118, 1.203, 20.112], [7.392, 9.052, 19.445], [8.999, 9.248, 23.292], [0.248, 8.101, 23.715], [0.248, 0.043, 23.666], [7.275, 6.18, 19.774], [2.089, 5.257, 19.572], [5.166, 6.213, 17.744], [0.061, 0.245, 15.518], [5.952, 3.776, 18.409], [5.162, 8.607, 18.464], [2.081, 6.418, 17.893], [0.246, 5.293, 23.664], [1.998, 3.998, 23.29], [6.985, 7.659, 17.872], [3.735, 6.548, 20.137], [6.561, 8.793, 16.281], [7.247, 0.041, 23.666], [3.807, 0.726, 19.988], [2.817, 1.745, 15.43], [8.999, 5.252, 21.706], [8.611, 3.435, 19.077], [1.998, 0.001, 21.709], [5.498, 5.253, 21.708], [5.498, 2.528, 21.903], [7.163, 1.139, 20.0], [5.498, 3.999, 23.29], [7.247, 6.664, 22.19], [9.082, 8.748, 17.373], [7.341, 5.968, 16.539], [0.329, 6.517, 20.078], [1.998, 2.527, 21.901], [5.91, 0.75, 17.739], [3.748, 2.852, 23.716], [3.747, 1.412, 22.192], [5.19, 5.243, 19.628], [7.248, 8.1, 23.717], [1.996, 5.252, 21.707], [1.998, 9.248, 23.291], [0.552, 3.942, 19.432], [0.156, 9.196, 19.471], [0.246, 6.663, 22.189], [5.498, 9.249, 23.292], [0.246, 1.413, 22.191], [1.997, 7.779, 21.899], [3.747, 0.042, 23.667], [1.518, 8.64, 16.477], [3.624, 4.047, 19.545], [0.471, 7.794, 18.017], [2.513, 8.874, 18.743], [7.246, 1.413, 22.192], [3.747, 6.664, 22.189], [5.565, 10.266, 19.565], [5.114, 9.934, 10.482], [5.686, 10.376, 16.115], [9.038, 9.849, 15.777], [0.069, 5.336, 12.662], [9.067, 3.883, 14.415], [10.323, 3.401, 16.914], [2.126, 9.246, 10.631], [3.93, 9.788, 16.244], [3.681, 7.265, 15.293], [7.411, 3.423, 16.436], [10.072, 5.99, 10.973], [6.147, 10.003, 12.879], [3.253, 5.631, 12.956], [4.681, 3.78, 15.789], [3.159, 7.321, 13.604], [4.266, 8.192, 12.386], [6.93, 0.992, 13.519], [1.504, 1.268, 17.983], [5.966, 4.635, 16.746], [9.594, 6.142, 17.876], [10.163, 7.237, 13.825], [10.156, 6.216, 15.25], [0.102, 2.396, 18.357], [7.529, 0.439, 15.298]]}, "structure_after_r2SCAN": {"cell_angstrom": [10.5, 10.5, 29.0], "elements": "O Si Si O O O Si O O O O Si O Si Si O Si Si O O O Si Si O O O O O O O O O Si O O O Si Si O O O Si O O O O Si O Si O Si O O O O Si O O Si Si O O Si Si O O Si O Si O O O Hf O O Hf O O Hf O O O Hf Hf Hf O O Hf O O Hf O O Hf O O O Hf O O O O O O Hf Hf O O O O O O O O O O O Hf Hf O O O O O O Hf Hf O O Hf O O Hf Hf Hf O O O O Hf O Hf Hf Hf O Ti Ti O O O O O O O Ti O O O Ti O Ti O Ti O Ti O Ti O", "tags": "110111100111101011111011101101111001010000000011000001100111110010010000122122112221122122111222111111122111211212221221112122122211222221111221111111111111111111111111", "positions_angstrom": [[4.479, 1.882, 9.656], [1.73, 8.154, 9.52], [0.545, 3.571, 8.882], [10.489, 2.718, 12.322], [10.402, 4.544, 9.971], [5.682, 4.762, 12.151], [4.106, 4.354, 12.357], [4.433, 6.752, 5.295], [5.133, 9.379, 5.791], [8.588, 9.362, 10.371], [4.878, 5.524, 9.5], [8.153, 7.942, 10.932], [0.501, 0.037, 12.076], [8.955, 9.348, 6.931], [6.933, 3.883, 11.62], [5.259, 4.156, 5.351], [2.085, 10.296, 11.917], [9.96, 1.234, 11.93], [2.58, 10.051, 13.46], [6.745, 2.424, 12.281], [6.599, 7.909, 11.24], [8.358, 6.497, 8.185], [4.262, 2.564, 14.84], [1.439, 7.711, 13.321], [1.69, 2.552, 9.466], [4.256, 7.725, 7.732], [8.542, 6.706, 9.815], [9.07, 7.318, 12.103], [6.817, 6.023, 8.109], [4.001, 3.102, 13.354], [9.338, 8.747, 14.424], [8.43, 4.473, 11.949], [5.568, 0.681, 9.472], [9.848, 2.943, 7.908], [9.446, 10.3, 8.145], [5.449, 1.405, 14.745], [4.066, 5.213, 5.729], [3.061, 2.342, 10.366], [5.896, 3.523, 7.761], [5.955, 1.586, 5.836], [10.474, 4.151, 5.618], [6.244, 3.152, 6.215], [1.408, 8.662, 7.968], [2.59, 8.597, 5.728], [10.284, 9.016, 6.006], [8.441, 7.936, 7.505], [5.561, 9.059, 11.775], [8.73, 0.83, 12.865], [6.064, 0.06, 6.449], [7.864, 3.404, 6.029], [1.165, 8.214, 6.435], [2.559, 4.74, 5.281], [1.379, 4.453, 7.784], [7.194, 0.934, 9.527], [3.37, 3.784, 11.02], [1.242, 4.994, 6.233], [0.971, 6.608, 6.264], [2.672, 6.828, 9.447], [9.73, 4.034, 12.879], [8.675, 0.259, 9.532], [9.583, 1.31, 10.342], [6.953, 4.002, 9.998], [9.262, 3.897, 6.693], [3.867, 6.323, 8.522], [2.765, 1.174, 11.425], [5.434, 0.229, 7.949], [4.122, 8.143, 6.134], [0.443, 7.425, 10.191], [6.134, 4.733, 8.822], [9.126, 5.378, 7.335], [7.634, 10.082, 6.292], [3.843, 5.244, 7.328], [2.054, 0.115, 19.409], [5.656, 7.867, 21.765], [5.655, 0.09, 21.571], [2.146, 10.519, 15.394], [9.155, 7.866, 21.763], [7.407, 5.38, 23.526], [9.266, 4.857, 16.107], [9.18, 1.113, 17.808], [9.158, 0.09, 21.572], [0.405, 2.939, 23.576], [9.155, 4.087, 23.153], [9.4, 5.28, 19.475], [7.503, 2.325, 17.943], [3.904, 5.381, 23.526], [9.154, 2.616, 21.763], [3.668, 7.907, 17.195], [3.905, 8.189, 23.578], [7.405, 2.939, 23.581], [9.155, 10.354, 19.416], [0.276, 1.294, 19.968], [7.533, 9.148, 19.345], [9.157, 9.336, 23.155], [0.406, 8.188, 23.578], [0.406, 0.131, 23.528], [7.441, 6.269, 19.63], [2.247, 5.315, 19.443], [5.319, 6.283, 17.633], [0.177, 0.368, 15.428], [6.136, 3.852, 18.282], [5.299, 8.681, 18.381], [2.228, 6.475, 17.769], [0.404, 5.381, 23.526], [2.156, 4.086, 23.152], [7.123, 7.725, 17.798], [3.89, 6.614, 19.994], [6.68, 8.82, 16.184], [7.405, 0.129, 23.528], [3.951, 0.798, 19.853], [2.958, 1.841, 15.404], [9.157, 5.34, 21.568], [8.789, 3.524, 18.845], [2.156, 0.089, 21.571], [5.656, 5.341, 21.57], [5.656, 2.616, 21.766], [7.334, 1.242, 19.862], [5.656, 4.087, 23.153], [7.405, 6.752, 22.052], [9.228, 8.837, 17.311], [7.509, 6.031, 16.45], [0.491, 6.592, 19.945], [2.156, 2.615, 21.763], [6.04, 0.82, 17.632], [3.906, 2.94, 23.579], [3.905, 1.5, 22.054], [5.342, 5.304, 19.498], [7.406, 8.188, 23.58], [2.155, 5.34, 21.57], [2.156, 9.336, 23.154], [0.71, 4.003, 19.297], [0.303, 9.278, 19.393], [0.405, 6.751, 22.052], [5.656, 9.337, 23.155], [0.404, 1.5, 22.053], [2.155, 7.867, 21.762], [3.905, 0.13, 23.529], [1.632, 8.708, 16.381], [3.782, 4.11, 19.404], [0.624, 7.873, 17.933], [2.632, 8.919, 18.64], [7.405, 1.501, 22.054], [3.905, 6.752, 22.052], [5.72, 10.354, 19.446], [5.189, 10.0, 10.507], [5.794, 10.392, 16.04], [9.186, 9.957, 15.73], [0.174, 5.366, 12.581], [9.225, 3.911, 14.35], [10.544, 3.47, 16.767], [2.225, 9.257, 10.609], [4.044, 9.846, 16.18], [3.788, 7.315, 15.222], [7.557, 3.483, 16.283], [10.135, 6.027, 10.943], [6.287, 9.999, 12.884], [3.343, 5.647, 12.905], [4.838, 3.85, 15.679], [3.24, 7.334, 13.547], [4.319, 8.276, 12.378], [7.047, 1.025, 13.489], [1.626, 1.258, 17.808], [6.137, 4.715, 16.62], [9.772, 6.197, 17.754], [10.257, 7.333, 13.755], [10.283, 6.273, 15.14], [0.264, 2.459, 18.198], [7.651, 0.509, 15.267]]}, "run_times": ["melt and quench of 2 cells with the learned potential PET-MAD, 64 runs (168 atoms): 2,288 to 5,323 s each on 4 vCPUs (AMD EPYC, Intel Xeon).", "r²SCAN relaxation, 128 runs (168 atoms): 71 to 881 s each on 16 vCPUs (AMD EPYC, Intel Xeon).", "HSE06 single point, 4 runs (168 atoms): 429 to 846 s each on 16 vCPUs (AMD EPYC, Intel Xeon)."]}